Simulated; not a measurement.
{"formula": "SrPdPtAl5", "space_group": "Imm2", "property": "optical response and colour of a metal", "method": {"name": "r²SCAN", "program": "dft", "known_error": "In our tests on 21 metals, its reflectance near 633 nm missed the measured one by 4 percentage points in the median, but by 19 to 28 in copper, TiN and AuAl₂, and in an earlier test by 38 in VN."}, "notes": ["The spectrum is that of independent particles, without local fields or spin–orbit coupling. The free electrons' damping isn't calculated, but taken as 0.1 eV. The transitions between bands are smeared by 0.1 eV, and their lifetimes, which would smooth peaks and dips, are left out.", "A reflectance is a flat surface's at normal incidence, and the colour is that of its mirror reflection in daylight. They and ε are means over polarisations. The film is free-standing and has that mean ε, and the sunlight is AM1.5G. The sphere is far smaller than the wavelength, and a value for a range is a mean over photon energy. The dip is the lowest clear local minimum from 390 to 750 nm, and its place is only rough.", "The lowest plasmon is taken as the first energy at which ε₁ rises through zero with an ε₂ under 2, or under 5 if that zero is sharp. The strongest peak of energy loss can lie far higher. Over 8 eV ε₁ often grazes zero, so the plasmon can be many eV wide, and another zero could have counted. Its energy hasn't been tested against measurement."], "values": {"unscreened_plasma_energy_of_free_electrons_eV": 4.92, "least_unscreened_plasma_energy_over_polarisations_eV": 4.41, "polarisation_of_plasmon_and_onset": "along a", "lowest_plasmon_eV": 14.57, "interband_onset_eV": null, "reflectance_percent": {"450 nm": 55, "550 nm": 51, "633 nm": 55, "650 nm": 56}, "permittivity_at_633_nm": {"ε1": -3.4, "ε2": 16}, "dip_in_reflectance": {"wavelength_nm": 560, "reflectance_percent": 51}, "interband_ε2": {"0.5 eV": 45, "0.75 eV": 38, "1 eV": 36, "1.25 eV": 33, "1.5 eV": 23, "2 eV": 15, "3 eV": 13, "5 eV": 6.4}, "plasmonic_quality_−ε1/ε2_at_633_nm": 0.22, "colour_CIELAB": {"L*": 78, "a*": 2, "b*": -3, "C*": 3}, "sunlight_absorbed_by_an_opaque_piece_percent": 38, "daylight_through_a_10_nm_film_percent": 27, "width_of_hyperbolic_range_eV": 0.0, "absorption_of_a_small_sphere_in_water_um2_per_um3": {"400 to 700 nm": 17, "700 to 1350 nm": 5.1}, "mean_interband_ε2_from_800_to_2500_nm": 35}, "structure": {"cell": {"a": 4.114, "b": 7.338, "c": 10.038}, "sites": [["Sr", "2a", 0, 0, 0], ["Pd", "2b", 0, 0.5, 0.2378], ["Pt", "2b", 0, 0.5, 0.7621], ["Al", "2b", 0, 0.5, 0.001], ["Al", "4d", 0, 0.1878, 0.3422], ["Al", "4d", 0, 0.1891, 0.6543]], "relaxed_in": "r²SCAN", "starting_structure": "a calculated one from the Open Quantum Materials Database"}, "ground_state": {"method": "r²SCAN", "program": "dft", "energy_above_hull_meV_per_atom": 12, "magnetic_order": "none"}, "notes_on_the_results": {"notes": ["The free electrons' plasma energy is 4.92 eV (5.6 along a, 4.4 along b and 4.7 along c). The plasmon is given for light polarised along a, where the crystal conducts best. That polarisation's ε₁ first rises through zero at 2.34 eV, but with an ε₂ of 14 that is too damped to count as a plasmon. The lowest zero that is sharp, or has little loss, is the plasmon at 14.57 eV.", "For light polarised along a, the ε₂ of the transitions between bands is already over 1 at 0.3 eV, the lowest energy that is looked at, so no onset is given. A clear window, in which it stays under 1 just above the plasmon, is looked for only where the plasmon lies under 5 eV.", "At 633 nm, depending on the polarisation, it reflects 56% along a, 55% along b and 53% along c, a contrast of 2 points by the unrounded values.", "The absorption of a small sphere of it in water has no strong, clear peak between 0.5 and 5 eV, but rises to 83 μm² per μm³ by 5 eV. The sphere's plasmon needs ε₁ near −3.5 and a small ε₂.", "From 1.13 eV to 1.28 eV, ε₁ is negative for one polarisation and positive for another, and that is the widest of several such stretches. But to count as hyperbolic it has to be larger in size than ε₂ in both, and no such range is 0.05 eV wide. Within that stretch it comes nearest at 1.20 eV, where ε is −20 + 44i along a, −11 + 31i along b and 1.3 + 30i along c."]}, "run_times": {"this_property": ["r²SCAN single point with independent-particle optics (8 atoms, 432 k-points, 216-point k-mesh for the optics, 92 bands, k·p interpolation between the k-points): 79 s on 4 vCPUs (AMD EPYC)."]}}